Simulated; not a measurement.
{"formula": "Y3Au4Ge4", "space_group": "Immm", "property": "Mössbauer parameters", "of": {"nucleus": "197Au"}, "method": {"name": "r²SCAN", "program": "dft", "known_error": "Those of linear gold(I) were 11 to 38% too small, and those of square-planar gold(III) up to 1.9 mm/s off, most of all where the measured one is near zero."}, "notes": ["Spin–orbit coupling is left out, which can move the gradients at and beside Au. In our tests it moved some heavy elements' by next to nothing, and Bi's in Bi₂Se₃ by over half.", "Where the asymmetry is near 1, the signs and Vzz's axis say little."], "values": {"sites": {"Au": {"isomer_shift_mm_per_s": null, "quadrupole_splitting_mm_per_s": -1.04, "Vzz_1e21_V_per_m2": -8.77, "asymmetry": 0.87, "Vzz_axis": "at 42° to its shortest bond (to Ge)"}}}, "structure": {"cell": {"a": 4.334, "b": 7.02, "c": 14.515}, "sites": [["Y", "2a", 0, 0, 0], ["Y", "4j", 0.5, 0, 0.3725], ["Au", "8l", 0, 0.2993, 0.3339], ["Ge", "4h", 0, 0.183, 0.5], ["Ge", "4i", 0, 0, 0.2165]], "relaxed_in": "r²SCAN", "starting_structure": "a guess, made by putting other elements into another crystal's structure, and relaxing or resizing it with learned potentials"}, "ground_state": {"method": "r²SCAN", "program": "dft", "energy_above_hull_meV_per_atom": 32, "magnetic_order": "none"}, "notes_on_the_results": {"notes": ["The parameters are for atoms at rest. Velocities are for the γ ray of 77.3 keV. The splitting has the sign of eQVzz, for the ground level's tabulated quadrupole moment Q of +547 mb (Stone, IAEA, INDC(NDS)-0833, 2021).", "At Au the isomer shift comes out as +2.33 mm/s.", "By Löwdin's projections in the DFT code, Au's d orbitals hold 9.60 electrons, and dxy + dx²−y² − (dxz + dyz)/2 − dz² is +0.03, with z along the axis of Vzz. These counts move charge from anions to cations, so they compare only between sites with like neighbours, and to about 0.03 electron. A positive imbalance makes Vzz more positive, but uneven p orbitals, which aren't counted, often outweigh it.", "The isomer shift is against a source in Pt, from the density at the nucleus by a straight line that is fitted to the measured shifts of 12 sites. It misses those by nearly a fifth of their range, so the shift isn't given as a value."]}, "run_times": {"this_property": ["r²SCAN single point with electric field gradients (11 atoms, 960 k-points): 1.7 min on 4 vCPUs (Intel Xeon).", "r²SCAN single point with electric field gradients on a coarser k-mesh as a check (11 atoms, 432 k-points): 54 s on 4 vCPUs (Intel Xeon).", "r²SCAN single point (11 atoms, 432 k-points): 43 s on 4 vCPUs (AMD EPYC).", "Together these used 13 vCPU-minutes."]}}